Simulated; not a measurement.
{"material": "Cr(110) on TiO₂(101) (rutile structure)", "family": "metal films on oxides and halides", "design": {"metal": "Cr(110)", "substrate": "TiO2(101)"}, "interface": "Cr(110) on TiO₂(101) (rutile structure)", "metal_structure": "bcc", "model": "A clean film on a clean face, at 0 K. It is strained to a common cell with at least six of its atoms to a layer, and never to a smaller one or a multiple of that, even where the two lattices match, so it usually meets the face at many different sites. The work of adhesion is the work to part them, or twice the metal's surface energy if that is less. The contact angle follows from it by the Young–Dupré equation.", "method": "r²SCAN+rVV10 with PAW at 450 eV, in our DFT code. The learned potential PET-MAD searched for the face's reconstruction and the film's placing, and DFT relaxed the lowest that it found, with the ceramic's lower half held and the film's outer layers rigid. There is no dipole correction. Each material's crystal and surface energy, and an insulator's band edges, were calculated once beforehand, and aren't among this design's timed runs.", "check_against_measurements": {"summary": "The work of adhesion was compared with published wetting, mostly read at second hand (Harding 1970, Ogino 1973, Li 1992, Gladkikh 2015, and others). Nearly all is of liquid drops, whose works were divided by 0.78, the median ratio of the liquids' measured tensions to the calculated surface energies. On 46 pairs, changes were 0.73 J/m² off, against 0.84 for predicting none, but changes of substrate alone were no better than predicting none, and Fe, Co and Ni on silica came out about 1 J/m² too low. So the least change is supported only for a change of metal. A single contact angle, fitted to all pairs, does better, at 0.60. Pairs that reacted in the laboratory were left out, though some are allowed here, such as Ti on MgO. The angle was not scored, and the height and the barrier are unchecked. Three pairs that were found later, on Y₂O₃ and BaTiO₃, were missed by 0.4 to 0.6 J/m², and leave those figures nearly as they are. Only 16 of the listed crystals were compared, so the rest are unchecked, as are films of Sb, Bi and compounds.", "properties": {"work of adhesion": {"bar": "missed, with an error in a change of 0.73 J/m² where at most 0.45 was allowed, and 73% of signs right where 80% were needed", "least_change_taken_as_resolved": "0.8 J/m²"}}, "failed": {"a work of adhesion's change between two substrates": "an error in a change of 0.68 J/m², against a bar of 0.45 and 0.60 for predicting no change"}}, "warnings": ["A barrier below about 1 eV may be no barrier at all, since r²SCAN's Fermi level stops near its own conduction edge, which lies up to 0.8 eV below HSE06's.", "This method makes chromium far too magnetic, with 2.4 to 2.8 μB inside test films and a lattice constant of 2.945 Å in our DFT code, and 2.7 μB and 2.950 Å for the crystal in VASP, against a measured 0.62 μB and 2.884 Å (as quoted by Harris-Lee et al. 2021, arXiv:2103.02532). Held nonmagnetic, in cells of other strains, its surface energy was a quarter higher, and its work to part about 0.1 J/m² higher on three oxides and 1.0 higher on one nitride. So its values needn't be real chromium's.", "The pair was screened for reactions by a potential with no spin, which can miss this metal's.", "There is no Hubbard U, and no spin unless the metal is a magnet, so electrons that pass to the oxide's cations are poorly described."], "work_of_adhesion_J_per_m2": 2.36, "work_to_part_J_per_m2": 2.36, "work_to_part_before_sides_relax_J_per_m2": 4.62, "work_to_part_by_PET_MAD_J_per_m2": 2.66, "given_back_as_sides_relax_J_per_m2": {"film": 0.1, "ceramic": 2.16}, "contact_angle_degrees": 104, "metal_surface_energy_J_per_m2": 3.13, "ceramic_surface_energy_mean_of_both_faces_J_per_m2": 1.44, "first_layer_above_highest_ceramic_atom_angstrom": 1.34, "first_layer_to_nearest_ceramic_atom": {"Cr–O": {"least_angstrom": 1.98, "mean_angstrom": 2.03, "film_atoms": 12, "film_atoms_near_the_least": 12, "near_means_within_angstrom": 0.35}, "Cr–Ti": {"least_angstrom": 2.63, "mean_angstrom": 2.92, "film_atoms": 12, "film_atoms_near_the_least": 7, "near_means_within_angstrom": 0.35}}, "in_the_top_angstrom_of_a_cell_of_the_bare_face": "2 O and 2 Ti", "area_angstrom2": 75.0, "film_principal_strains": [0.0687, -0.047], "angle_as_laid_between_film_shortest_in_plane_bond_and_face_shortest_repeat_degrees": 21.6, "k_mesh": [5, 2, 1], "electron_barrier_with_HSE06_edges_eV": 0.36, "ceramic_HSE06_gap_on_its_mesh_eV": 3.39, "barrier_range_over_the_middle_atoms_eV": 0.8, "barrier_definition": "The bulk's HSE06 conduction edge, lined up on the electrostatic potential at the slab's middle atoms, less the slab's r²SCAN+rVV10 Fermi level. The range is the span of those atoms' line-ups. That span is between single sites of a thin, relaxed slab, and isn't the mean's error. In 173 test designs the innermost atoms alone moved the mean by at most about 0.25 eV.", "bulk_HSE06_and_r2SCAN_edges_seconds_on_16_CPUs": 7, "structure_relaxed_by_PET_MAD": {"cell_angstrom": [[-5.452, 0.0, 0.0], [0.0, -13.75, 0.0], [0.0, 0.0, 27.464]], "elements": ["O", "O", "O", "O", "O", "O", "Ti", "Ti", "Ti", "Ti", "Ti", "Ti", "O", "O", "O", "O", "O", "O", "O", "O", "O", "O", "O", "O", "Ti", "Ti", "Ti", "Ti", "Ti", "Ti", "O", "O", "O", "O", "O", "O", "O", "O", "O", "O", "O", "O", "Ti", "Ti", "Ti", "Ti", "Ti", "Ti", "O", "O", "O", "O", "O", "O", "O", "O", "O", "O", "O", "O", "Ti", "Ti", "Ti", "Ti", "Ti", "Ti", "O", "O", "O", "O", "O", "O", "Cr", "Cr", "Cr", "Cr", "Cr", "Cr", "Cr", "Cr", "Cr", "Cr", "Cr", "Cr", "Cr", "Cr", "Cr", "Cr", "Cr", "Cr", "Cr", "Cr", "Cr", "Cr", "Cr", "Cr", "Cr", "Cr", "Cr", "Cr", "Cr", "Cr", "Cr", "Cr", "Cr", "Cr", "Cr", "Cr", "Cr", "Cr", "Cr", "Cr", "Cr", "Cr", "Cr", "Cr", "Cr", "Cr", "Cr", "Cr"], "positions_angstrom": [[-4.374, -5.907, 5.5], [-4.374, -1.323, 5.5], [-4.374, -10.49, 5.5], [-1.648, -5.552, 5.5], [-1.648, -0.968, 5.5], [-1.648, -10.135, 5.5], [-3.099, -9.409, 6.308], [-3.099, -4.825, 6.308], [-3.099, -0.242, 6.308], [-0.374, -6.633, 6.308], [-0.374, -2.05, 6.308], [-0.374, -11.216, 6.308], [-2.025, -7.781, 6.947], [-2.025, -3.198, 6.947], [-2.025, -12.364, 6.947], [-4.751, -8.261, 6.947], [-4.751, -3.677, 6.947], [-4.751, -12.844, 6.947], [-0.508, -5.957, 7.987], [-0.508, -1.374, 7.987], [-0.508, -10.54, 7.987], [-3.234, -5.501, 7.987], [-3.234, -0.918, 7.987], [-3.234, -10.084, 7.987], [-4.836, -9.01, 8.648], [-4.836, -4.426, 8.648], [-4.836, -13.593, 8.648], [-2.11, -7.032, 8.649], [-2.11, -2.449, 8.649], [-2.11, -11.615, 8.649], [-3.622, -7.772, 9.462], [-3.622, -3.189, 9.462], [-3.622, -12.355, 9.462], [-0.896, -8.27, 9.462], [-0.896, -3.686, 9.462], [-0.896, -12.853, 9.462], [-2.109, -5.991, 10.454], [-2.114, -1.388, 10.445], [-2.134, -10.549, 10.484], [-4.838, -5.492, 10.453], [-4.836, -0.892, 10.448], [-4.853, -10.066, 10.481], [-0.993, -9.233, 11.212], [-0.877, -4.642, 11.163], [-0.83, -0.041, 11.191], [-3.579, -6.855, 11.2], [-3.569, -2.26, 11.18], [-3.722, -11.376, 11.212], [-5.136, -7.838, 12.025], [-5.18, -3.263, 11.974], [-5.163, -12.425, 12.059], [-2.421, -8.218, 12.077], [-2.443, -3.612, 11.99], [-2.443, -12.775, 12.005], [-3.729, -5.913, 12.925], [-3.79, -1.372, 12.929], [-3.74, -10.54, 13.016], [-1.029, -5.498, 12.919], [-1.057, -0.969, 12.916], [-0.991, -10.114, 12.969], [-2.565, -9.289, 13.775], [-2.639, -4.554, 13.662], [-2.624, -13.81, 13.492], [-5.338, -6.772, 13.523], [-5.355, -2.346, 13.609], [-5.358, -11.426, 13.791], [-1.003, -7.84, 14.754], [-1.215, -3.384, 14.614], [-1.312, -12.763, 14.728], [-3.73, -7.866, 14.776], [-3.961, -3.469, 14.568], [-4.026, -12.878, 14.761], [-0.786, -2.209, 16.16], [-2.627, 0.09, 16.062], [-4.284, -4.682, 16.093], [-0.81, -9.288, 16.094], [-2.399, -6.878, 15.955], [-4.206, -11.401, 16.139], [-3.515, -2.251, 16.078], [0.054, -0.033, 15.95], [-1.544, -4.661, 16.123], [-3.536, -9.248, 16.18], [0.349, -6.989, 16.058], [-1.527, -11.35, 16.094], [-2.55, -3.452, 17.929], [-4.357, -1.169, 17.939], [-0.688, -5.738, 17.962], [-2.51, -10.324, 18.013], [-4.336, -8.029, 18.016], [-0.692, -12.634, 17.957], [-1.638, -1.156, 17.969], [-3.433, -12.62, 18.005], [0.218, -3.451, 17.944], [-1.621, -8.022, 17.953], [-3.405, -5.738, 17.945], [0.19, -10.33, 17.997], [-0.708, -2.306, 19.881], [-2.526, -0.015, 19.881], [-4.343, -4.598, 19.881], [-0.708, -9.181, 19.881], [-2.526, -6.89, 19.881], [-4.343, -11.473, 19.881], [-3.434, -2.306, 19.881], [0.2, -0.015, 19.881], [-1.617, -4.598, 19.881], [-3.434, -9.181, 19.881], [0.2, -6.89, 19.881], [-1.617, -11.473, 19.881], [-2.526, -3.452, 21.964], [-4.343, -1.16, 21.964], [-0.708, -5.744, 21.964], [-2.526, -10.327, 21.964], [-4.343, -8.036, 21.964], [-0.708, -12.619, 21.964], [-1.617, -1.16, 21.964], [-3.434, -12.619, 21.964], [0.2, -3.452, 21.964], [-1.617, -8.036, 21.964], [-3.434, -5.744, 21.964], [0.2, -10.327, 21.964]]}, "structure_relaxed_by_DFT": {"cell_angstrom": [[-5.452, 0.0, 0.0], [0.0, -13.75, 0.0], [0.0, 0.0, 27.464]], "elements": ["O", "O", "O", "O", "O", "O", "Ti", "Ti", "Ti", "Ti", "Ti", "Ti", "O", "O", "O", "O", "O", "O", "O", "O", "O", "O", "O", "O", "Ti", "Ti", "Ti", "Ti", "Ti", "Ti", "O", "O", "O", "O", "O", "O", "O", "O", "O", "O", "O", "O", "Ti", "Ti", "Ti", "Ti", "Ti", "Ti", "O", "O", "O", "O", "O", "O", "O", "O", "O", "O", "O", "O", "Ti", "Ti", "Ti", "Ti", "Ti", "Ti", "O", "O", "O", "O", "O", "O", "Cr", "Cr", "Cr", "Cr", "Cr", "Cr", "Cr", "Cr", "Cr", "Cr", "Cr", "Cr", "Cr", "Cr", "Cr", "Cr", "Cr", "Cr", "Cr", "Cr", "Cr", "Cr", "Cr", "Cr", "Cr", "Cr", "Cr", "Cr", "Cr", "Cr", "Cr", "Cr", "Cr", "Cr", "Cr", "Cr", "Cr", "Cr", "Cr", "Cr", "Cr", "Cr", "Cr", "Cr", "Cr", "Cr", "Cr", "Cr"], "positions_angstrom": [[-4.374, -5.907, 5.5], [-4.374, -1.323, 5.5], [-4.374, -10.49, 5.5], [-1.648, -5.552, 5.5], [-1.648, -0.968, 5.5], [-1.648, -10.135, 5.5], [-3.099, -9.409, 6.308], [-3.099, -4.825, 6.308], [-3.099, -0.242, 6.308], [-0.374, -6.633, 6.308], [-0.374, -2.05, 6.308], [-0.374, -11.216, 6.308], [-2.025, -7.781, 6.947], [-2.025, -3.198, 6.947], [-2.025, -12.364, 6.947], [-4.751, -8.261, 6.947], [-4.751, -3.677, 6.947], [-4.751, -12.844, 6.947], [-0.508, -5.957, 7.987], [-0.508, -1.374, 7.987], [-0.508, -10.54, 7.987], [-3.234, -5.501, 7.987], [-3.234, -0.918, 7.987], [-3.234, -10.084, 7.987], [-4.836, -9.01, 8.648], [-4.836, -4.426, 8.648], [-4.836, -13.593, 8.648], [-2.11, -7.032, 8.649], [-2.11, -2.449, 8.649], [-2.11, -11.615, 8.649], [-3.622, -7.772, 9.462], [-3.622, -3.189, 9.462], [-3.622, -12.355, 9.462], [-0.896, -8.27, 9.462], [-0.896, -3.686, 9.462], [-0.896, -12.853, 9.462], [-2.098, -5.976, 10.422], [-2.096, -1.376, 10.411], [-2.146, -10.545, 10.46], [-4.823, -5.499, 10.421], [-4.823, -0.897, 10.416], [-4.868, -10.072, 10.454], [-1.03, -9.248, 11.237], [-0.876, -4.694, 11.136], [-0.837, -0.019, 11.199], [-3.572, -6.868, 11.188], [-3.588, -2.189, 11.14], [-3.759, -11.363, 11.187], [-5.143, -7.84, 11.997], [-5.158, -3.275, 11.933], [-5.162, -12.455, 12.044], [-2.435, -8.169, 12.067], [-2.415, -3.58, 11.952], [-2.445, -12.774, 11.959], [-3.742, -5.865, 12.924], [-3.821, -1.344, 12.937], [-3.737, -10.536, 12.97], [-1.033, -5.515, 12.935], [-1.095, -0.989, 12.937], [-0.971, -10.112, 12.976], [-2.58, -9.288, 13.75], [-2.645, -4.474, 13.544], [-2.653, -13.736, 13.469], [-5.31, -6.818, 13.496], [-5.376, -2.383, 13.509], [-5.316, -11.429, 13.796], [-0.958, -7.778, 14.777], [-1.212, -3.366, 14.586], [-1.389, -12.781, 14.744], [-3.756, -7.815, 14.802], [-3.957, -3.483, 14.522], [-4.021, -12.893, 14.774], [-0.754, -2.264, 16.213], [-2.621, 0.085, 16.165], [-4.364, -4.64, 16.125], [-0.83, -9.208, 16.172], [-2.419, -6.892, 15.983], [-4.226, -11.415, 16.192], [-3.455, -2.262, 16.094], [0.075, 0.015, 15.994], [-1.58, -4.592, 16.17], [-3.557, -9.207, 16.221], [0.321, -6.964, 16.157], [-1.519, -11.415, 16.179], [-2.541, -3.438, 18.213], [-4.37, -1.132, 18.188], [-0.694, -5.748, 18.194], [-2.522, -10.315, 18.252], [-4.34, -8.034, 18.255], [-0.715, -12.609, 18.222], [-1.649, -1.133, 18.199], [-3.449, -12.596, 18.25], [0.198, -3.447, 18.218], [-1.617, -8.02, 18.22], [-3.411, -5.749, 18.189], [0.185, -10.318, 18.248], [-0.714, -2.295, 20.302], [-2.531, -0.004, 20.302], [-4.348, -4.587, 20.302], [-0.714, -9.17, 20.302], [-2.531, -6.879, 20.302], [-4.348, -11.462, 20.302], [-3.44, -2.295, 20.302], [0.195, -0.004, 20.302], [-1.623, -4.587, 20.302], [-3.44, -9.17, 20.302], [0.195, -6.879, 20.302], [-1.623, -11.462, 20.302], [-2.531, -3.441, 22.385], [-4.348, -1.15, 22.385], [-0.714, -5.733, 22.385], [-2.531, -10.316, 22.385], [-4.348, -8.024, 22.385], [-0.714, -12.608, 22.385], [-1.623, -1.15, 22.385], [-3.44, -12.608, 22.385], [0.195, -3.441, 22.385], [-1.623, -8.024, 22.385], [-3.44, -5.733, 22.385], [0.195, -10.316, 22.385]]}, "notes_on_the_results": {"warnings": ["The ceramic's top, from which the height is taken, is at its highest O, and 0.41 Å above the bare face's. Of the atoms in its outer 1 Å, 6 of 6 O have risen by 0.13 to 0.41 Å, 2 of 6 Ti have risen by 0.17 to 0.22 Å and 1 of 6 Ti has sunk by 0.11 Å. The rest have kept their heights within 0.1 Å."]}, "run_times": ["search of a film's placings with PET-MAD (120 atoms): 104 s on 16 vCPUs (AMD EPYC).", "r²SCAN+rVV10 relaxation of a slab in our DFT code (120 atoms): 654 s on 60 vCPUs (Intel Xeon).", "r²SCAN+rVV10 relaxation of a slab in our DFT code, 5 runs (48 to 72 atoms): 71 to 925 s each on 16 vCPUs (AMD EPYC, Intel Xeon).", "r²SCAN+rVV10 levels of a slab in our DFT code (120 atoms): 140 s on 60 vCPUs (AMD EPYC)."]}